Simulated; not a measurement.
{"formula": "NiCO3", "space_group": "R-3c", "property": "the elastic constants, and the bulk, shear and Young's moduli", "method": {"name": "small strains, starting from the crystal as relaxed in AM05", "program": "VASP 6.6.1", "run_in": "AM05", "as_run": ["VASP strained the relaxed crystal, in AM05."], "by_quantity": ["bulk modulus: AM05, Hill's mean"], "in_general": "The cell is strained slightly along each independent direction, its atoms are relaxed, and the elastic constants are read from the stresses, in the ground state's own method and magnetic order. The moduli are Hill's means for a dense polycrystal at 0 K. They say how a perfect crystal gives at first, and nothing of when it yields or breaks. Our DFT code, VASP or ABINIT gives the forces and stresses, and our own scripts fit the constants to them. Outside our DFT code they also relax the atoms, and they correct VASP's stress for its cutoff."}, "notes": ["VASP strained the relaxed crystal, in AM05."], "structure": {"cell": {"a": 4.577, "c": 14.603}, "sites": [["Ni", "6b", 0, 0, 0], ["C", "6a", 0, 0, 0.25], ["O", "18e", 0.2818, 0, 0.25]], "relaxed_in": "AM05", "starting_structure": "a measured one from the Crystallography Open Database"}, "values": {"bulk_modulus_in_GPa": 137, "shear_modulus_in_GPa": 73, "Young's_modulus_in_GPa": 186}, "notes_on_the_results": {"notes": ["Elastic constants in GPa (atoms relaxed under strains of about 1%, x along a and y in the plane of a and b): C₁₁ = 293, C₁₂ = 101, C₁₃ = 82.5, C₃₃ = 167, C₄₄ = 63.3, C₁₄ = 20.2.", "A polycrystal, by Hill's mean: bulk modulus 137 GPa, shear modulus 72.9 GPa, Young's modulus 186 GPa, Poisson's ratio 0.27."]}, "run_times": {"this_calculation": ["The learned potential PET-OMat, finite-difference Hessian to precondition DFT's relaxation, 5 runs (10 atoms): 9 to 12 s each on 4 vCPUs (AMD EPYC), summing to 50 s.", "VASP, AM05 relaxation in a fixed cell for the elastic constants, 5 runs (10 atoms, 200 k-points, spin-polarised): from 1.7 min (2 steps) to 3.3 min (3 steps) on 16 vCPUs, summing to 13 min.", "Together these used 3.6 vCPU-hours."]}}